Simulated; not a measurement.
{"formula": "La2Pt4AlSi3", "space_group": "P-4m2", "property": "optical response and colour of a metal", "method": {"name": "r²SCAN", "program": "dft", "known_error": "In our tests on 21 metals, its reflectance near 633 nm missed the measured one by 4 percentage points in the median, but by 19 to 28 in copper, TiN and AuAl₂, and in an earlier test by 38 in VN."}, "notes": ["The spectrum is that of independent particles, without local fields or spin–orbit coupling. The free electrons' damping isn't calculated, but taken as 0.1 eV. The transitions between bands are smeared by 0.1 eV, and their lifetimes, which would smooth peaks and dips, are left out.", "A reflectance is a flat surface's at normal incidence, and the colour is that of its mirror reflection in daylight. They and ε are means over polarisations. The film is free-standing and has that mean ε, and the sunlight is AM1.5G. The sphere is far smaller than the wavelength, and a value for a range is a mean over photon energy. The dip is the lowest clear local minimum from 390 to 750 nm, and its place is only rough.", "r²SCAN misplaces the f levels of La, so the transitions from or to them are unreliable.", "The lowest plasmon is taken as the first energy at which ε₁ rises through zero with an ε₂ under 2, or under 5 if that zero is sharp. The strongest peak of energy loss can lie far higher. Over 8 eV ε₁ often grazes zero, so the plasmon can be many eV wide, and another zero could have counted. Its energy hasn't been tested against measurement."], "values": {"unscreened_plasma_energy_of_free_electrons_eV": 4.31, "least_unscreened_plasma_energy_over_polarisations_eV": 2.2, "polarisation_of_plasmon_and_onset": "across c", "lowest_plasmon_eV": 15.62, "interband_onset_eV": null, "reflectance_percent": {"450 nm": 43, "550 nm": 40, "633 nm": 49, "650 nm": 51}, "permittivity_at_633_nm": {"ε1": -2.5, "ε2": 10}, "dip_in_reflectance": {"wavelength_nm": 530, "reflectance_percent": 39}, "interband_ε2": {"0.5 eV": 66, "0.75 eV": 45, "1 eV": 32, "1.25 eV": 21, "1.5 eV": 15, "2 eV": 10, "3 eV": 9.3, "5 eV": 9.0}, "plasmonic_quality_−ε1/ε2_at_633_nm": 0.25, "colour_CIELAB": {"L*": 71, "a*": 7, "b*": 0, "C*": 7}, "sunlight_absorbed_by_an_opaque_piece_percent": 42, "daylight_through_a_10_nm_film_percent": 42, "width_of_hyperbolic_range_eV": 0.0, "absorption_of_a_small_sphere_in_water_um2_per_um3": {"400 to 700 nm": 22, "700 to 1350 nm": 7.2}, "mean_interband_ε2_from_800_to_2500_nm": 33}, "structure": {"cell": {"a": 4.295, "c": 10.051}, "sites": [["La", "2g", 0, 0.5, 0.2516], ["Pt", "1a", 0, 0, 0], ["Pt", "1b", 0.5, 0.5, 0], ["Pt", "2g", 0, 0.5, 0.6301], ["Al", "1c", 0.5, 0.5, 0.5], ["Si", "1d", 0, 0, 0.5], ["Si", "2g", 0, 0.5, 0.8737]], "relaxed_in": "r²SCAN", "starting_structure": "a calculated one from the Alexandria database"}, "ground_state": {"method": "r²SCAN", "program": "dft", "energy_above_hull_meV_per_atom": 0, "magnetic_order": "none"}, "notes_on_the_results": {"notes": ["The free electrons' plasma energy is 4.31 eV (5.0 across c and 2.2 along c). The plasmon is given for light polarised across c, where the crystal conducts best. That polarisation's ε₁ first rises through zero at 2.08 eV, but with an ε₂ of 9.8 that is too damped to count as a plasmon. The lowest zero that is sharp, or has little loss, is the plasmon at 15.62 eV.", "Up to 8 eV, the mean ε₂ of the transitions between bands has local peaks of 12 at 2.7 eV and 10 at 4.6 eV. For light polarised across c, the ε₂ of the transitions between bands is already over 1 at 0.3 eV, the lowest energy that is looked at, so no onset is given. A clear window, in which it stays under 1 just above the plasmon, is looked for only where the plasmon lies under 5 eV.", "At 633 nm, by axis, ε is −0.86 + 10i across c and −5.8 + 11i along c. Depending on the polarisation, it reflects 44% across c and 57% along c, a contrast of 13 points.", "Between 0.5 and 5 eV, a small sphere of it in water absorbs with its most prominent peak at 3.40 eV, where its cross-section for each volume is 35 μm² per μm³ and ε is 0.08 + 7.2i for the polarisation that absorbs most. By 5 eV that cross-section has risen further, to 49. The sphere's plasmon needs ε₁ near −3.5 and a small ε₂.", "From 5.86 eV to 6.98 eV, ε₁ is negative for one polarisation and positive for another, and that is the widest of several such stretches. But to count as hyperbolic it has to be larger in size than ε₂ in both, and no such range is 0.05 eV wide. Within that stretch it comes nearest at 6.36 eV, where ε is 1.7 + 7.2i across c and −1.9 + 7.9i along c."]}, "run_times": {"this_property": ["r²SCAN single point with independent-particle optics (10 atoms, 294 k-points, 99 empty bands): 30 min on 4 vCPUs (AMD EPYC)."]}}